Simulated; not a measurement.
{"formula": "Mg2Pd5Si", "space_group": "Pbam", "property": "orbital make-up of the electronic states", "method": {"name": "r²SCAN, with Löwdin's projections of the states", "program": "our DFT code", "known_error": "In our tests on 61 crystals, our DFT code and VASP agreed within 0.05 eV on a centre and 1 point on a share nine times in ten, but another choice of orbitals often changes a share by 10 to 60% of itself, and typically moves a centre by 0.1 eV, or by 0.3 for an early metal's d and 0.7 for a metal's p."}, "notes": ["Our DFT code projects the states on free atoms' orbitals, made orthogonal by Löwdin's method, and our own script averages over energy, so counts and shares are approximate.", "A shell's centre is the mean energy of the middle 80% of its filled states, over all its element's atoms, and its marks are the means around their 10% and 90% points. Its count includes its share of the bonds, so a formally empty shell has one too.", "Energies are from the Fermi level, and states are counted down to −12 eV, or −17 for Si 3p. A shell may have gaps between its marks, so its centre is a mean and needn't be a level. Weight in a distant band can pull a mark far out, and the centre too.", "Densities of states are of both spins, and are converged to about 5%, except beside narrow peaks and in dips. Those at the Fermi level are averaged over about 0.1 eV, so beside a steep edge they take in its tail."], "caution": "Some of these results are doubtful; see the notes after them.", "structure": {"cell": {"a": 5.433, "b": 10.541, "c": 4.081}, "sites": [["Mg", "4g", 0.1637, 0.1434, 0], ["Pd", "2b", 0, 0, 0.5], ["Pd", "4g", 0.1783, 0.3995, 0], ["Pd", "4h", 0.0778, 0.7323, 0.5], ["Si", "2d", 0, 0.5, 0.5]], "relaxed_in": "r²SCAN", "starting_structure": "a calculated one from the Alexandria database"}, "values": {"filled_shells": {"Pd 4d": {"electrons_per_atom": 9.5, "centre_eV": -3.44, "lower_mark_eV": -5.2, "upper_mark_eV": -1.8}, "Si 3p": {"electrons_per_atom": 3.0, "centre_eV": -4.36, "lower_mark_eV": -6.4, "upper_mark_eV": -0.9}}, "states_at_the_fermi_level_per_eV_per_atom": 0.21, "mean_states_per_eV_per_atom_in_ranges_from_the_fermi_level": {"−1.5 to 0 eV": 0.37, "−0.3 to 0 eV": 0.17, "0 to 0.3 eV": 0.29, "0 to 1.5 eV": 0.31}, "shares_at_the_fermi_level_percent": {"Pd 4d": 37, "Si 3p": 21, "the rest": 43}, "states_at_the_fermi_level_per_eV_per_atom_of_its_element": {"Pd 4d": 0.12, "Si 3p": 0.34}}, "ground_state": {"method": "r²SCAN", "program": "our DFT code", "energy_above_hull_meV_per_atom": 0, "magnetic_order": "none"}, "notes_on_the_results": {"notes": ["Within 1.5 eV of the Fermi level the density of states, per eV and atom and averaged over about 0.1 eV, is highest (0.78) at −1.40 eV. Within 1.5 eV of the Fermi level it is lowest (0.16) at −0.20 eV.", "The rest of the states lies in shells that aren't named, such as most elements' outer s, or in no orbital, as between the atoms. At the Fermi level it is so large that the named shells are a poor description. Most metals' empty p shells aren't projected on, so their neighbours' counts and shares take in part of that weight."]}, "run_times": {"this_property": ["Our DFT code, r²SCAN single point with density of states (16 atoms, 252 k-points, 1,344-point k-mesh for the density of states): 69 s on 16 vCPUs (Intel Xeon)."]}}